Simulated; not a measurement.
{"formula": "RbLiBr2", "space_group": "Cmcm", "property": "dielectric response", "method": {"name": "r²SCAN perturbation theory for the field, and r²SCAN+rVV10 finite displacements for the vibrations, at 0 K", "program": "dft", "known_error": "In our tests against measurements, in r²SCAN, electronic permittivities of main-group and closed-shell compounds were typically 4% too high (65 crystals)."}, "notes": ["The indices and the reflectance, at normal incidence, hold well below the gap and above the vibrations, and the polarisability is by Clausius and Mossotti's relation. A single permittivity is a mean over directions, and the single index and the reflectance follow from the mean electronic permittivity. The principal indices are listed lowest first, and the birefringence is their spread.", "Tensors have x along a and y in the plane of a and b, and a Born tensor is that of the atom at its site's listed position, with a row for each direction of the field. An element's sites are numbered in the structure's order.", "The listed frequencies are harmonic, at Γ and transverse, with each degenerate set given once, and a negative one is imaginary. Stability away from Γ wasn't calculated.", "The remaining notes are on the crystal's structure and ground state.", "The gap of a halide in r²SCAN+rVV10 is typically 25 to 35% too narrow, by our tests."], "caution": "Some of these results are doubtful; see the notes after them.", "values": {"static_permittivity": null, "electronic_permittivity": 2.64, "ionic_permittivity": null, "refractive_index": 1.62, "principal_refractive_indices": [1.623, 1.625, 1.626], "birefringence": 0.002, "reflectance_below_the_gap": 0.057, "electronic_polarisability_Å3_per_formula_unit": 10.3, "static_permittivity_tensor": null, "electronic_permittivity_tensor": [[2.64, 0, 0], [0, 2.64, 0], [0, 0, 2.64]], "born_charges_e": [{"site": "Rb", "mean": 1.19, "tensor": [[1.16, 0, 0], [0, 1.22, 0], [0, 0, 1.18]]}, {"site": "Li", "mean": 1.01, "tensor": [[1.06, 0, 0], [0, 1.02, 0], [0, 0, 0.96]]}, {"site": "Br1", "mean": -1.09, "tensor": [[-0.9, 0, 0], [0, -1.12, -0.13], [0, -0.16, -1.25]]}, {"site": "Br2", "mean": -1.11, "tensor": [[-1.32, 0, 0], [0, -1.12, 0], [0, 0, -0.9]]}], "infrared_active_frequencies_cm-1": [-7, 68, 78, 87, 89, 92, 104, 131, 278, 299, 336], "permittivity_that_each_adds": null, "other_optical_frequencies_cm-1": [46, 57, 62, 62, 66, 79, 97, 284, 326, 360], "highest_polar_longitudinal_frequency_cm-1": 372}, "structure": {"cell": {"a": 4.334, "b": 15.041, "c": 7.524}, "sites": [["Rb", "4c", 0, 0.3733, 0.25], ["Li", "4c", 0, 0.1083, 0.25], ["Br", "4a", 0, 0, 0], ["Br", "4c", 0, 0.6962, 0.25]], "relaxed_in": "r²SCAN+rVV10", "starting_structure": "a measured one from the Crystallography Open Database"}, "ground_state": {"method": "r²SCAN+rVV10", "program": "dft", "energy_above_hull_meV_per_atom": 1, "magnetic_order": "none"}, "notes_on_the_results": {"notes": ["The static permittivity is too unsure to count as a result. A polar vibration, at 7i cm⁻¹, is too near zero to tell whether the crystal would distort, since for such a vibration a real frequency under 20 cm⁻¹ can't be told from an imaginary one. From the electrons and the real vibrations alone, the static permittivity would be 4.88 along a, 4.77 along b and 4.42 along c, with a mean of 4.69. That leaves out a polar vibration that came out imaginary or at zero, so a real crystal's value may be far higher for a field along that vibration's dipole.", "The lowest optical vibration's kinetic energy is 72% Br and 28% Rb, and the highest one's 98% Li.", "By site, the lowest vibration's kinetic energy is 52% Br2, 28% Rb and 21% Br1.", "The structure's symmetry forbids piezoelectricity."]}, "run_times": {"this_property": ["r²SCAN+rVV10 finite-difference Γ-point phonons with their ground state (8 atoms, 48 k-points): 24 s on 16 vCPUs (AMD EPYC).", "r²SCAN DFPT permittivity and Born charges with their ground state (8 atoms, 48 k-points, further k-points of its own for the field's response): 10 s on 16 vCPUs (AMD EPYC).", "Together these used 9.1 vCPU-minutes."]}}